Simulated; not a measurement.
{"formula": "Cs2KCd2Cl7", "space_group": "I4/mmm", "property": "relaxed structure and formation energy", "method": {"name": "r²SCAN+rVV10", "program": "dft"}, "notes": ["A learned potential took the relaxation's first steps, and DFT finished it. No distortion of lower symmetry was looked for, except any that an order of spins or orbitals brings, so the crystal may be unstable against one.", "The hull is built from a list of measured and predicted phases of these elements, in the same method. Most of those were relaxed by a learned potential and then loosely by DFT, which in a few left the potential's cell as it was.", "A label such as Cl1 counts that element's sites, in the structure's order.", "The formation energy is relative to bcc Cs, bcc K, hcp Cd and Cl₂ molecules.", "Our list of phases has no other structure of this formula, so none was compared.", "The gap of a halide in r²SCAN+rVV10 is typically 25 to 35% too narrow, by our tests."], "values": {"formation_energy_eV_per_atom": -1.908, "energy_above_hull_meV_per_atom": 28, "cohesive_energy_eV_per_atom": 3.1, "band_gap_eV": 3.18, "gap_is_direct": false, "least_direct_gap_eV": 3.72, "density_g_per_cm3": 3.55, "volume_Å3_per_atom": 30.33, "magnetic_order": "none", "dimensions_of_bonding": 3, "is_polar": false, "nearest_neighbours_Å": {"Cd–Cl": 2.57, "Cs–Cl": 3.44, "K–Cl": 3.56}, "neighbours": {"Cs": "9 Cl (1 at 3.44, 4 at 3.55 and 4 at 3.69 Å)", "K": "12 Cl (8 at 3.56 and 4 at 3.68 Å) [KCl₁₂ cuboctahedron]", "Cd": "6 Cl (1 at 2.57 and 5 at 2.61 Å) [CdCl₆ octahedron, angles 86 to 94°]", "Cl1": "2 Cd at 2.61 Å (180° apart) and 4 K at 3.68 Å", "Cl2": "1 Cd at 2.57 Å and 5 Cs (1 at 3.44 and 4 at 3.69 Å)", "Cl3": "2 Cd at 2.61 Å (172° apart), 2 Cs at 3.55 Å and 2 K at 3.56 Å"}, "lowest_mixture_of_other_formulas": [{"formula": "CsCdCl3", "space_group": "P6_3/mmc", "share_of_atoms": 0.417, "formation_energy_eV_per_atom": -1.864, "structure_is_from": "the Materials Project"}, {"formula": "Cs4Cd3Cl10", "space_group": "I4/mmm", "share_of_atoms": 0.354, "formation_energy_eV_per_atom": -1.925, "structure_is_from": "Alexandria"}, {"formula": "K4CdCl6", "space_group": "R-3c", "share_of_atoms": 0.229, "formation_energy_eV_per_atom": -2.081, "structure_is_from": "the Materials Project"}], "energy_above_that_mixture_meV_per_atom": 28}, "structure": {"cell": {"a": 5.198, "c": 26.935}, "sites": [["Cs", "4e", 0, 0, 0.1799], ["K", "2a", 0, 0, 0], ["Cd", "4e", 0, 0, 0.4032], ["Cl", "2b", 0, 0, 0.5], ["Cl", "4e", 0, 0, 0.3077], ["Cl", "8g", 0, 0.5, 0.0901]], "relaxed_in": "r²SCAN+rVV10", "before_relaxation": {"source": "a calculated one from the Alexandria database", "space_group": "I4/mmm", "cell": {"a": 5.319, "c": 27.399}, "sites": [["Cs", "4e", 0, 0, 0.1798], ["K", "2a", 0, 0, 0], ["Cd", "4e", 0, 0, 0.4037], ["Cl", "2b", 0, 0, 0.5], ["Cl", "4e", 0, 0, 0.3088], ["Cl", "8g", 0, 0.5, 0.0908]]}}, "notes_on_the_results": {"notes": ["Through its 6 Cl, Cd shares corners with 5 Cd (Cd–Cl–Cd 172 to 180°). That count leaves out Cs and K.", "No moments survive from a start with parallel spins.", "The band gap is indirect, from the zone-boundary point k = (0.5, 0, 0.5) to Γ. The least direct gap lies at Γ. Here k is in the reciprocal axes of the conventional cell."], "on_the_method": {"known_error": "On compounds with a large volume per atom in our tests, it missed measured formation enthalpies by 0.06 eV per atom and volumes by 1.7% on average. Its competing phases and elements may have used any of our builds. Put on one zero, their energies agreed within 0.13 meV per atom in nine of ten, but about one magnetic run in fifty ended in another state."}}, "run_times": {"relaxation_and_ground_state": ["The learned potential PET-MAD, first guess at the structure, which DFT may not use (12 atoms): 12 s on 4 vCPUs (AMD EPYC).", "r²SCAN+rVV10 single point, 2 runs (12 atoms): 15 s (25 k-points, spin-polarised) and 22 s (100 k-points) on 4 vCPUs (Intel Xeon).", "r²SCAN+rVV10 relaxation (12 atoms, 25 k-points, 4 steps): 19 s on 4 vCPUs (Intel Xeon).", "r²SCAN+rVV10 single point with band energies, 2 runs (12 atoms, 25 k-points): 22 s (bands at 23 k-points) and 33 s (bands at 32 k-points) on 4 vCPUs (Intel Xeon).", "Together these used 8.2 vCPU-minutes."]}}